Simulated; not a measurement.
{"formula": "HfZr3Ni2", "space_group": "P4mm", "property": "electric field gradients and quadrupole couplings", "method": {"name": "r²SCAN", "program": "our DFT code", "known_error": "In our tests on 74 crystals, none a known magnet or with a U, 83 quadrupole couplings lay typically 10% from the measured ones, but small ones can be far off, and in four salts with nearly degenerate d orbitals Fe's Mössbauer splittings were mostly 1.6 to 3 times too large."}, "notes": ["The gradients are for atoms at rest. Vzz is the tensor's principal value of largest size. A coupling is the size of eQVzz/h, for the isotope's tabulated quadrupole moment Q (Stone, IAEA, INDC(NDS)-0833, 2021). A site's number counts its element's sites in the structure's order.", "Spin–orbit coupling is left out, which can move the gradients at and beside Hf. In our tests it moved some heavy elements' by next to nothing, and Bi's in Bi₂Se₃ by over half.", "The gradients are those of the magnetic state, whose order, uneven filling of the orbitals or slight distortion can give a site a gradient or an asymmetry that the structure's symmetry forbids. Where it makes a site's atoms differ, the largest is given. An NQR line leaves out the hyperfine field of that order, which would split it."], "caution": "Some of these results are doubtful; see the notes after them.", "structure": {"cell": {"a": 3.211, "c": 10.667}, "sites": [["Hf", "1a", 0, 0, 0], ["Zr", "1a", 0, 0, 0.3001], ["Zr", "1b", 0.5, 0.5, 0.4998], ["Zr", "1b", 0.5, 0.5, 0.8041], ["Ni", "1a", 0, 0, 0.6496], ["Ni", "1b", 0.5, 0.5, 0.1441]], "relaxed_in": "r²SCAN", "starting_structure": "a calculated one from the Open Quantum Materials Database"}, "values": {"sites": {"Hf": {"Vzz_1e21_V_per_m2": 9.0, "asymmetry": 0.06, "Vzz_axis": "along c", "isotope": "177Hf", "quadrupole_coupling_size_MHz": 733, "highest_NQR_line_MHz": 157}, "Zr1": {"Vzz_1e21_V_per_m2": 2.22, "asymmetry": 0.11, "isotope": "91Zr", "quadrupole_coupling_size_MHz": 9.43, "highest_NQR_line_MHz": 2.82}, "Zr2": {"Vzz_1e21_V_per_m2": 2.37, "asymmetry": 0.11, "isotope": "91Zr", "quadrupole_coupling_size_MHz": 10.1, "highest_NQR_line_MHz": 3.02}, "Zr3": {"Vzz_1e21_V_per_m2": 2.06, "asymmetry": 0.13, "isotope": "91Zr", "quadrupole_coupling_size_MHz": 8.78, "highest_NQR_line_MHz": 2.63}, "Ni1": {"Vzz_1e21_V_per_m2": -0.35, "asymmetry": 0.84, "isotope": "61Ni", "quadrupole_coupling_size_MHz": 1.38, "highest_NQR_line_MHz": 0.765}, "Ni2": {"Vzz_1e21_V_per_m2": -0.64, "asymmetry": 0.42, "isotope": "61Ni", "quadrupole_coupling_size_MHz": 2.51, "highest_NQR_line_MHz": 1.29}}}, "ground_state": {"method": "r²SCAN", "program": "our DFT code", "energy_above_hull_meV_per_atom": 72, "magnetic_order": "antiferromagnetic"}, "notes_on_the_results": {"notes": ["The gradient at Ni1 and Ni2 is less sure than the known error says. In our repeats of gradients over 0.3 × 10²¹ V/m² that passed our other checks, our DFT code's and VASP's sizes differed by over a quarter at 17 of 48 sites of Ni and 12 of 44 of Ir, against 4% of all others.", "At Zr1, Zr2, Zr3, Ni1 and Ni2, a coarser mesh of k-points may change the gradient by up to a quarter, or by 0.04 × 10²¹ V/m² where it is small.", "Where the asymmetry is near 1, Vzz's sign and axis say little.", "The remaining notes are on the crystal's structure and ground state.", "Another structure of this formula, one from OQMD in space group Fmm2, lies 60 meV per atom below the crystal.", "Only some starts reach its moments, and DFT often gives such a metal moments that the real one lacks, so this one's may not be real."]}, "run_times": {"this_property": ["Our DFT code, r²SCAN single point with electric field gradients, 2 runs (12 atoms, spin-polarised): 62 s (840 k-points) and 1.9 min (384 k-points) on 16 vCPUs."]}}